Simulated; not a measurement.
{"formula": "Tl3YSb2S6", "space_group": "C2/m", "property": "Bader charges", "method": {"name": "r²SCAN+rVV10, with Bader's analysis of the density", "program": "our DFT code", "known_error": "In our tests on over 100 crystals, our DFT code's and VASP's mean charges of an element differed by 0.01 e in the median, and by about 0.3 e at most, in perchlorates, where our DFT code's match a calculation with all the electrons."}, "notes": ["A Bader charge is not an oxidation state: in a salt it's usually smaller, and in an alloy it also counts how the atoms share the space.", "Our own script averages the atoms' charges, and gives any maximum of the density on a bond between two like atoms of a non-metal or metalloid to those atoms.", "The values leave out spin–orbit coupling.", "The remaining notes are on the crystal's structure and ground state.", "Without spin–orbit coupling, a narrow gap in r²SCAN+rVV10 of a compound of Sb, Te, Hg or Tl can be too wide as well as too narrow.", "With spin–orbit coupling a gap in r²SCAN+rVV10 is usually too narrow, so it needn't be nearer the real one than the gap without."], "values": {"mean_charges_e": {"Tl": 0.6, "Y": 2.0, "Sb": 1.29, "S": -1.06}, "mean_basin_volumes_Å3": {"Tl": 29.2, "Y": 14.7, "Sb": 20.1, "S": 27.5}}, "structure": {"cell": {"a": 6.939, "b": 12.02, "c": 7.719, "beta": 107.4}, "sites": [["Tl", "2a", 0, 0, 0], ["Tl", "4g", 0, 0.3343, 0], ["Y", "2d", 0, 0.5, 0.5], ["Sb", "4h", 0, 0.1665, 0.5], ["S", "4i", 0.2346, 0, 0.7018], ["S", "8j", 0.2337, 0.3339, 0.7035]], "relaxed_in": "r²SCAN+rVV10", "starting_structure": "a calculated one from the Alexandria database"}, "ground_state": {"method": "r²SCAN+rVV10", "program": "our DFT code", "energy_above_hull_meV_per_atom": 26, "magnetic_order": "none"}, "run_times": {"this_property": ["Our DFT code, r²SCAN+rVV10 single point with Bader charges (12 atoms, 135 k-points): 14 s on 16 vCPUs (Intel Xeon)."]}}